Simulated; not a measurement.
{"formula": "LiTiSi2O6", "space_group": "C2/c", "property": "Bader charges", "method": {"name": "r²SCAN+U (U = 1.4 eV on Ti), with Bader's analysis of the density", "program": "our DFT code", "known_error": "In our tests on over 100 crystals, our DFT code's and VASP's mean charges of an element differed by 0.01 e in the median, and by about 0.3 e at most, in perchlorates, where our DFT code's match a calculation with all the electrons."}, "notes": ["Sites are numbered by element in the order of the structure's list, and are given only where an element's atoms differ by 0.05 e or more.", "A Bader charge is not an oxidation state: in a salt it's usually smaller, and in an alloy it also counts how the atoms share the space.", "Our own script averages the atoms' charges, and gives any maximum of the density on a bond between two like atoms of a non-metal or metalloid to those atoms.", "The remaining notes are on the crystal's structure and ground state.", "The measured crystal that matches it was made under high pressure, and may be only metastable at normal pressure.", "r²SCAN+U can choose the wrong magnetic order, or give one to a crystal that really has none.", "A U can give moments to a compound with one d electron that really has none, as it does the metal SrVO₃, and VO₂, whose ions really pair."], "caution": "The crystal's structure or ground state is in some doubt; see the notes after the results.", "structure": {"cell": {"a": 9.617, "b": 8.88, "c": 5.335, "beta": 109.93}, "sites": [["Li", "4e", 0, 0.2503, 0.25], ["Ti", "4e", 0, 0.5987, 0.25], ["Si", "8f", 0.1992, 0.088, 0.7266], ["O", "8f", 0.1193, 0.4159, 0.1586], ["O", "8f", 0.1255, 0.2513, 0.6559], ["O", "8f", 0.1433, -0.0079, 0.4498]], "relaxed_in": "r²SCAN+U (U = 1.4 eV on Ti)", "starting_structure": "a calculated one from the Materials Project"}, "values": {"mean_charges_e": {"Li": 0.92, "Ti": 2.11, "Si": 3.34, "O": -1.62}, "charges_of_unlike_sites_e": {"O1": -1.58, "O2": -1.57, "O3": -1.7}, "mean_basin_volumes_Å3": {"Li": 3.5, "Ti": 8.1, "Si": 2.7, "O": 15.0}}, "ground_state": {"method": "r²SCAN+U", "program": "our DFT code", "energy_above_hull_meV_per_atom": 0, "magnetic_order": "ferromagnetic", "kind_of_order_is_decided_in_this_method": false}, "notes_on_the_results": {"notes": ["The remaining notes are on the crystal's structure and ground state.", "The magnetic order is undecided, since the lowest states are too close to rank with confidence."]}, "run_times": {"this_property": ["Our DFT code, r²SCAN+U single point with Bader charges (20 atoms, 240 k-points, spin-polarised): 30 s on 16 vCPUs (AMD EPYC)."]}}